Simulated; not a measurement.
{"formula": "Cu2ZnSnSe3S", "space_group": "P1", "property": "point defect", "of": {"defect": "F on S's site"}, "method": {"name": "HSE06 supercell at one k-point, with the atoms held where r²SCAN left them after a search in PBEsol, and corrected for its size", "program": "VASP 6.6.1, with our DFT code for the band gap and the permittivities, and pydefect 0.10.1 for the correction"}, "notes": ["Only the nearest neighbours are listed, so longer bonds may be left out.", "The remaining notes are on the crystal's structure and ground state.", "r²SCAN puts Cu's and Ag's filled d levels too high, so such a compound's gap is typically 0.6 to 1.1 eV too narrow, and can close."], "caution": "Some of these results are doubtful; see the notes after them.", "structure": {"cell": {"a": 5.625, "b": 5.627, "c": 6.872, "alpha": 114.05, "beta": 113.9, "gamma": 90.16}, "sites": [["Cu", "1a", 0, 0, 0], ["Cu", "1a", 0.2953, 0.7635, 0.5282], ["Zn", "1a", 0.5277, 0.4827, 0.0084], ["Sn", "1a", 0.7702, 0.2402, 0.5157], ["Se", "1a", 0.1623, 0.6411, 0.7755], ["Se", "1a", 0.3739, 0.373, 0.2542], ["Se", "1a", 0.9134, 0.8537, 0.2547], ["S", "1a", 0.6448, 0.1129, 0.7714]], "relaxed_in": "r²SCAN", "starting_structure": "a calculated one from the Materials Project"}, "values": {"host_band_gap_eV": 0.91, "stable_charges": [1, -1], "transition_levels": [{"charges": "+1/-1", "above_valence_band_eV": 0.66, "below_conduction_band_eV": 0.24}]}, "ground_state": {"method": "r²SCAN", "program": "our DFT code", "energy_above_hull_meV_per_atom": 16, "magnetic_order": "none"}, "notes_on_the_results": {"notes": ["Charges from +1 to −1 were calculated, in a supercell of 48 atoms whose images lie 10.5 Å apart. There, at one mean-value k-point, away from Γ, VASP relaxed eleven defect structures with PBEsol, and then, with r²SCAN, the best at each charge that the defect held. A relaxation stops, often at its first step in the second functional, once it is predicted to gain under 4 meV more in the first or 8 meV in the second, and that gain is counted. One that runs out of steps may have up to 50 meV left. The size correction (after Kumagai and Oba) uses a static permittivity of 12.4 to 13.3 by axis, from our DFT code's perturbation theory with r²SCAN. That functional gives this crystal a direct gap of only 0.19 eV, so the permittivity is a rough one, from a coarse k-mesh that avoids the points of high symmetry.", "VASP then ran HSE06 on three of the defect's structures and on the perfect cell, with the atoms held. Those are the states that were stable in r²SCAN or might become so, and the hybrid hasn't tested any other charge. The valence-band top is the perfect cell's highest level, moved by r²SCAN's step from its k-point to the true top, and the gap of 0.9 eV is HSE06's by our DFT code. These values leave out spin–orbit coupling, which narrows the ground state's gap by 0.02 eV.", "As the Fermi level rises through the gap, the defect's charge goes from +1 to −1. (+1/−1) lies 0.66 eV above the valence-band top and 0.24 eV below the conduction-band bottom. It takes more than one electron at once (negative U), and there the charge 0 lies 0.17 eV higher.", "Counting from the valence-band top, the study from r²SCAN's energies, in the same gap, has (+1/−1) unsettled at 0.63 eV.", "At a charge of +1, it has 1 Sn at 2.08 Å and 1 Zn at 2.11 Å, where S had 2 Cu at 2.27 Å, 1 Zn at 2.35 Å and 1 Sn at 2.48 Å (of which 2 Cu are now 3.50 Å away), and lies 0.8 Å off the site, and 2 Cu atoms have moved 0.7 Å away from the defect's site. At a charge of −1, it has 1 Zn at 1.94 Å and 1 Cu at 2.18 Å, where S had 2 Cu at 2.27 Å, 1 Zn at 2.35 Å and 1 Sn at 2.48 Å (of which 1 Cu is now 3.31 Å away and 1 Sn is now 2.76 Å away), and lies 0.9 Å off the site.", "Not every starting structure settled in the search for a distortion that traps an electron at a charge of +1, so a lower state at a charge of 0 may have been missed."], "on_the_method": {"known_error": "Twenty donors' levels were 0.13 eV from measured ones on average, but the eight deeper than 0.1 eV were 0.3 off and the worst 1.2."}}, "run_times": {"this_property": ["Our DFT code, r²SCAN single point (8 atoms, 4×4×4 k-mesh): 30 s on 4 vCPUs (Intel Xeon Platinum 8124M).", "Our DFT code, HSE06 single point with band energies, 2 runs (8 atoms, 100 k-points): 83 s (bands at 2 k-points) and 3.5 min (bands at 7 k-points) on 16 vCPUs.", "Our DFT code, HSE06 single point (8 atoms, 100 k-points): 2.8 min on 16 vCPUs (AMD EPYC).", "Our DFT code, r²SCAN single point with band energies (8 atoms, 5×5×5 k-mesh, bands at 4 k-points): 17 s on 4 vCPUs (Intel Xeon 6975P-C).", "Our DFT code, r²SCAN DFPT permittivity and Born charges with their ground state (8 atoms, 4×4×4 k-mesh): 10 min on 4 vCPUs (AMD EPYC 9R45).", "Our DFT code, r²SCAN DFPT Γ-point phonons with their ground state (8 atoms, 4×4×4 k-mesh): 4.3 min on 4 vCPUs (Intel Xeon 6975P-C).", "pydefect, finite-size charge corrections, 15 runs: 2 to 4 s each on 4 vCPUs, summing to 35 s.", "Its runs, timed or not, include those on the perfect crystal, and the semilocal search for the defect's structures."]}}